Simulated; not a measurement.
{"formula": "Sr3RuO6", "space_group": "R-3", "property": "relaxed structure and formation energy", "method": {"name": "r²SCAN", "program": "dft", "known_error": "On oxides and halides in our tests, it missed measured formation enthalpies by 0.07 eV per atom and volumes by 1% on average. Its competing phases and elements may have used any of our builds. Put on one zero, their energies agreed within 0.13 meV per atom in nine of ten, but about one magnetic run in fifty ended in another state."}, "notes": ["A learned potential took the relaxation's first steps, and DFT finished it. No distortion of lower symmetry was looked for, except any that an order of spins or orbitals brings, so the crystal may be unstable against one.", "The hull is built from a list of measured and predicted phases of these elements, in the same method. Most of those were relaxed by a learned potential and then loosely by DFT, which in a few left the potential's cell as it was.", "In our tests the cohesive energies of 22 transition metals missed by 0.4 eV per atom on average, and a compound carries its elements' errors in proportion.", "The states at the Fermi level are averaged over about 0.1 eV.", "A label such as Ru1 counts that element's sites, in the structure's order.", "The formation energy is relative to fcc Sr (ferromagnetic in r²SCAN, unlike the real metal; the moments lower that metal by about 8 meV per Sr atom), hcp Ru and O₂ molecules.", "Without a U, r²SCAN can turn an insulating oxide or halide with moments into a metal.", "The calculation leaves out spin–orbit coupling, which is strong on Ru, and can change or remove the moments, and with them the order and any gap.", "r²SCAN can give a metal moments that are too large, or that the real one lacks, and can choose the wrong order."], "caution": "Some of these results are doubtful; see the notes after them.", "values": {"formation_energy_eV_per_atom": -2.307, "energy_above_hull_meV_per_atom": 49, "cohesive_energy_eV_per_atom": 5.18, "band_gap_eV": 0.0, "states_at_fermi_level_per_eV_per_atom": 0.57, "unenhanced_sommerfeld_coefficient_mJ_per_K2_per_mol_of_atoms": 1.34, "density_g_per_cm3": 4.85, "volume_Å3_per_atom": 15.76, "magnetic_order": "ferromagnetic", "kind_of_order_is_decided_in_this_method": true, "net_moment_μB_per_formula_unit": 2.0, "dimensions_of_bonding": 3, "is_polar": false, "nearest_neighbours_Å": {"Ru–O": 1.93, "Sr–O": 2.46}, "neighbours": {"Sr": "6 O at 2.46 to 2.56 Å", "Ru1": "6 O at 1.93 Å [RuO₆ octahedron]", "Ru2": "6 O at 1.93 Å [RuO₆ octahedron]", "O1": "1 Ru at 1.93 Å and 3 Sr (1 at 2.47, 1 at 2.51 and 1 at 2.56 Å)", "O2": "1 Ru at 1.93 Å and 3 Sr (1 at 2.46 and 2 at 2.47 Å)"}, "shortest_distances_of_other_pairs_Å": {"Sr–Ru": 3.37, "Sr–Sr": 3.59}, "lowest_mixture_of_other_formulas": [{"formula": "Sr4Ru2O9", "space_group": "P321", "share_of_atoms": 0.75, "formation_energy_eV_per_atom": -2.319, "structure_is_from": "the Materials Project"}, {"formula": "SrO2", "space_group": "C2/c", "share_of_atoms": 0.15, "formation_energy_eV_per_atom": -2.097, "structure_is_from": "OQMD"}, {"formula": "SrO", "space_group": "Fm-3m", "share_of_atoms": 0.1, "formation_energy_eV_per_atom": -2.976, "structure_is_from": "the Materials Project"}], "energy_above_that_mixture_meV_per_atom": 44}, "structure": {"cell": {"a": 9.814, "c": 11.336}, "sites": [["Sr", "18f", 0.0414, 0.2696, 0.2021], ["Ru", "3a", 0, 0, 0], ["Ru", "3b", 0, 0, 0.5], ["O", "18f", 0.0256, 0.1755, 0.4061], ["O", "18f", 0.0266, 0.1728, 0.9018]], "relaxed_in": "r²SCAN", "before_relaxation": {"source": "a calculated one from the Alexandria database", "space_group": "R-3", "cell": {"a": 9.904, "c": 11.484}, "sites": [["Sr", "18f", 0.0415, 0.269, 0.2027], ["Ru", "3a", 0, 0, 0], ["Ru", "3b", 0, 0, 0.5], ["O", "18f", 0.026, 0.177, 0.4059], ["O", "18f", 0.0266, 0.1734, 0.9011]]}}, "notes_on_the_results": {"notes": ["Through its 6 O, Sr shares edges with 4 Sr and 2 Ru, and corners with 4 Sr (Sr–O–Sr 109 to 120°) and 2 Ru. Through its 6 O, each Ru shares edges with 6 Sr, and corners with 6 Sr.", "The crystal lies 49 meV per atom above another structure of this formula, one built by analogy with a form of Sr₃WO₆, in space group P1. That structure has a formation energy of −2.356 eV per atom and 13.9 Å³ per atom, and is listed with 60 atoms in its primitive cell. On its own mesh of k-points, that structure's gap is zero in r²SCAN (a full calculation may find another magnetic order, and a gap that differs by about 1 eV).", "The SrO₂ in the mixture lies 9 meV per atom below a measured form, which is in space group I4/mmm (COD 1010114).", "The Ru ions lie on a symmetry axis and, by a rough count from the net moment, may have their d level partly filled. Uniform strains that split it led to no clearly lower state, but no run started from a Jahn–Teller distortion that alternates from ion to ion. So r²SCAN could have missed a gap that needs such a distortion, or an order of the orbitals or charges."]}, "run_times": {"relaxation_and_ground_state": ["The learned potential PET-MAD, first guess at the structure, which DFT may not use (20 atoms): 12 s on 4 vCPUs (Intel Xeon).", "r²SCAN single point, 3 runs (20 atoms): from 8 s (100 k-points, light settings) to 18 s (32 k-points, spin-polarised) on 4 vCPUs (AMD EPYC), summing to 42 s.", "r²SCAN single point, 16 runs (spin-polarised): from 8 s (20 atoms, 108 k-points, light settings) to 4.5 min (80 atoms, 128 k-points) on 16 vCPUs (AMD EPYC), summing to 14 min.", "r²SCAN relaxation, 2 runs (spin-polarised): 20 s (20 atoms, 128 k-points, 5 steps) and 2.2 min (40 atoms, 64 k-points, 10 steps) on 16 vCPUs (AMD EPYC).", "r²SCAN relaxation (80 atoms, 128 k-points, spin-polarised, 13 steps): 11 min on 32 vCPUs (AMD EPYC).", "r²SCAN single point with band energies, 3 runs (20 atoms, 8×8×8 k-mesh, spin-polarised): from 38 s (bands at 30 k-points) to 53 s (bands at 136 k-points) on 16 vCPUs (AMD EPYC), summing to 2.2 min.", "Together these used 11 vCPU-hours."]}}